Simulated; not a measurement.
{"formula": "Li3AgTh2Te6", "space_group": "C2/m", "property": "Bader charges", "method": {"name": "r²SCAN+rVV10, with Bader's analysis of the density", "program": "our DFT code", "known_error": "In our tests on over 100 crystals, our DFT code's and VASP's mean charges of an element differed by 0.01 e in the median, and by about 0.3 e at most, in perchlorates, where our DFT code's match a calculation with all the electrons."}, "notes": ["A Bader charge is not an oxidation state: in a salt it's usually smaller, and in an alloy it also counts how the atoms share the space.", "Our own script averages the atoms' charges, and gives any maximum of the density on a bond between two like atoms of a non-metal or metalloid to those atoms.", "The values leave out spin–orbit coupling.", "The remaining notes are on the crystal's structure and ground state.", "r²SCAN+rVV10 puts Cu's and Ag's filled d levels too high, so such a compound's gap is typically 0.6 to 1.1 eV too narrow, and can close."], "values": {"mean_charges_e": {"Li": 0.9, "Ag": 0.3, "Th": 2.05, "Te": -1.18}, "mean_basin_volumes_Å3": {"Li": 4.3, "Ag": 21.9, "Th": 23.5, "Te": 44.6}}, "structure": {"cell": {"a": 7.579, "b": 13.129, "c": 7.465, "beta": 109.8}, "sites": [["Li", "2a", 0, 0, 0], ["Li", "4g", 0, 0.3296, 0], ["Ag", "2d", 0, 0.5, 0.5], ["Th", "4h", 0, 0.1663, 0.5], ["Te", "4i", 0.2537, 0, 0.7624], ["Te", "8j", 0.2481, 0.166, 0.2416]], "relaxed_in": "r²SCAN+rVV10", "starting_structure": "a calculated one from the Alexandria database"}, "ground_state": {"method": "r²SCAN+rVV10", "program": "our DFT code", "energy_above_hull_meV_per_atom": 42, "magnetic_order": "none"}, "run_times": {"this_property": ["Our DFT code, r²SCAN+rVV10 single point with Bader charges (12 atoms, 5×5×5 k-mesh): 6 s on 16 vCPUs (AMD EPYC)."]}}